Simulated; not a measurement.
{"title": "HF splitting its H–F bond over YF and O, with H₂O as the proton's relay, on fluorinated bixbyite Y₂O₃(111), with 3.1 bridging F per nm², at site 2", "sort": "a cation's further halogenation", "process": "chemical etching, by neutral molecules or atoms in a vacuum, with no ions, light or solvent", "equation": "*YF + *O + HF(g) + H₂O(g) → *YF–F + *O–H + H₂O(g)", "notation": "A star marks an atom that is bound to the rest of the solid, a dot a dangling bond, and (g) one molecule or atom in the gas. A cation is written with every halogen that touches it, shared ones included, and without its other anions, so that isn't its valence.", "surface": "fluorinated bixbyite Y₂O₃(111), with 3.1 bridging F per nm².", "molecules": ["HF, hydrogen fluoride", "H₂O, water"], "series": [{"series": "A molecule parts over two of the surface's atoms (the etchant: HF; the surface: fluorinated bixbyite Y₂O₃(111), with 3.1 bridging F per nm²; the site: 2; the cation's halogens: F; the atoms to which its halves are drawn: Y and O)", "what_changes": "the proton's relay", "here": "H₂O"}, {"series": "A molecule parts over two of the surface's atoms (the etchant: HF; the proton's relay: H₂O; the cation's halogens: F; the atoms to which its halves are drawn: a cation and O)", "what_changes": "the surface and its site", "here": "fluorinated bixbyite Y₂O₃(111), with 3.1 bridging F per nm²; site 2, Y and O"}], "method": {"slab": "The slab was cut from the bulk crystal, with 3 trilayers, of which the lowest is held. Some of the top layer's O were each exchanged for two F, at places that were sought with the learned potential PET-MAD and ranked in r²SCAN+rVV10. Its back has the same ending, which is held too. For this record DFT relaxed all but the 43 held atoms of the slab's 126 (Y₄₈O₆₆F₁₂), in a periodic cell of 14.97 by 14.97 Å at 120° (1.94 nm²) that is 25 Å high. The cell's sides and the held atoms' places were set beforehand, with our DFT code, another plane-wave PAW code.", "dft": "Plane-wave PAW DFT in VASP 6.6.1, with a cutoff of 500 eV, the Γ point alone, Gaussian smearing of 0.01 eV and a dipole correction. Each gas is one molecule in a box, at the same cutoff. The PAW datasets are VASP's F_GW_new, H_GW, O_GW_new and Y_sv, whose projectors are applied in real space on slabs. Structures were converged on r²SCAN+rVV10's own forces, to 0.03 eV/Å unless a doubt says otherwise, by our optimiser, in which a learned potential only chooses the next point. Each energy is then a single point from a fresh start, with its total moment held at a whole number. Where a closed shell on a slab had orbitals that polarise easily, or a narrow gap, a start with opposed moments was tried too, and a triplet if that won, if the gap was narrow or, in r²SCAN+rVV10, if one atom had filled and empty levels close together. A molecule with a small gap was tried at other total moments. Other methods began from r²SCAN+rVV10's moments, and on a slab kept an open shell's total. The lowest state is given, and that search can miss a lower one. The values in HSE06-D3(BJ), rev-vdW-DF2 and RPBE are such single points on r²SCAN+rVV10's structures, and not those methods' own minima or saddles. RPBE has no dispersion term, so can put a state that dispersion binds, as it does a large adsorbed molecule, far too high. Short launches in RPBE start each run, seed its spins, and print the charges of r²SCAN+rVV10's orbitals, which they then hold still. Their energies and forces, of which VASP can warn, aren't used. HSE06's exact exchange is on VASP's coarser grid (PRECFOCK = Fast), which by an estimate puts about 1% of such cases off by 0.02 to 0.05 eV, or over 10% of a small value.", "search": "Paths were searched with the potential PET-MAD (PET-MAD-S 1.6, learned from r²SCAN without spin), with D3(BJ) added. From 5 choices of reacting atoms it relaxed 211 poses with the bonds half made, tried to climb from 31 of them to saddles, and drove the bonds from 16 other starts, and found 15 paths, repeats included. One of the lowest paths was then tried in DFT. A lower path, or another reaction altogether, may exist. Any barrier between the gas and the path's start wasn't searched for in DFT. Beside those counts, a second search from 40 new starts, with another learned potential, offered DFT two further paths. The lowest product was also sought by a second search, from new starts. DFT also relaxed an adsorbed form that an earlier search had met on this surface, for this step or another. That gave the adsorbed complex.", "zero_point_terms": "They are harmonic, from the vibrations of 14 atoms at and around the reacting bonds, with all the others held. DFT's are from central differences of 0.03 Å, which soften the turning of an X–H, so that a free H₂'s or HF's reads up to about 200i cm⁻¹. "}, "known_errors": ["This sort of step hasn't been checked against measurements. Where 17 saddles from the same search were set against experiments, mostly for small molecules on silicon and metals, r²SCAN+rVV10's energy from the gas was off by 0.38 eV on average (70% of their mean size), and too low in 16. These checks, and any counts of repeated searches, are from calculations in our DFT code, another code. The quickest 26 of 28 steps that were searched afresh in both codes had the same sort of outcome, though in one a search found only a part of the path. Their r²SCAN+rVV10 barriers and other energies differed by a mean 0.018 eV (under 2%), and by at most 0.05 eV but for two reaction energies (0.13 and 0.28 eV), whose searches probably found different products. The other 2 weren't compared.", "In a random 44 steps with a whole barrier, a harder search from another seed moved that by a mean 0.04 eV (3%), and lowered no highest saddle by over 0.05 eV, but in two it found only a barrier 0.3 or 0.5 eV (5 or 48%) higher. Of eight with a partial or stray path, it lowered one by 1.05 eV (75% of those barriers' mean). Of 11 with no barrier, it gave a saddle in one. ", "Energies are electronic ones, extrapolated to no smearing, with no zero-point, thermal or entropy terms and no spin–orbit coupling. They hold for this slab and coverage, and the slab's size wasn't varied for this case."], "reacting_bonds": {"mechanism_searched": "The molecule's F goes to Y. Its H goes to O. The proton goes by way of H₂O, which takes it and gives up one of its own.", "site_and_mechanism": "over two bonded atoms", "bonds_to_form": ["Y103–F127", "O129–H128", "O112–H130"], "bonds_to_break": ["F127–H128", "O129–H130"], "bonds_free_to_break_or_stay": ["Y103–O112"]}, "outcome": "No barrier was found along this path. DFT followed it downhill to the reacted state. It starts 0.78 eV below the reactants apart, with the gas's nearest atom 2.4 Å from one of the surface's. The gas can also stay whole, as the adsorbed complex, and the barrier from that is unknown. The step's largest rise is from the path's end to the products apart.", "values": [{"quantity": "barrier from the path's start to its end", "definition": "No saddle was found, in r²SCAN+rVV10. The other methods didn't test that.", "eV": {"r²SCAN+rVV10": 0.0}}, {"quantity": "largest rise", "definition": "Each method's own largest rise from one state to a later one, between the reactants and the products, among the states that it calculated. In r²SCAN+rVV10 it's from the path's end to the products apart. In r²SCAN+rVV10 its surface after the step lies 0.26 eV above the lowest product found, so a better way to the gas may need up to that much less.", "eV": {"r²SCAN+rVV10": 0.69, "HSE06-D3(BJ)": 0.63, "rev-vdW-DF2": 0.61, "RPBE": 0.28}, "agreement": "The slab's 3 methods with dispersion span 0.08 eV, or 12% of r²SCAN+rVV10's value.", "zero_point_term_to_add_eV": {"r²SCAN+rVV10": -0.11}}, {"quantity": "adsorption energy", "definition": "The energy of the adsorbed complex less that of the reactants apart. It's negative where the gas binds, before it reacts. Only places near the reacting sites were searched.", "eV": {"r²SCAN+rVV10": -2.06, "HSE06-D3(BJ)": -2.03, "rev-vdW-DF2": -1.87, "RPBE": -1.18}, "agreement": "The slab's 3 methods with dispersion agree on the sign, and span 0.19 eV, or 9% of r²SCAN+rVV10's value. RPBE, without dispersion, has the same sign as r²SCAN+rVV10.", "zero_point_term_to_add_eV": {"r²SCAN+rVV10": 0.16}}, {"quantity": "reaction energy", "definition": "The energy of the products apart less that of the reactants apart. It's negative where the step releases energy. The surface after was relaxed from this path's end, and may not be in its lowest form.", "eV": {"r²SCAN+rVV10": -1.47, "HSE06-D3(BJ)": -1.37, "rev-vdW-DF2": -1.29, "RPBE": -0.93}, "agreement": "The slab's 3 methods with dispersion agree on the sign, and span 0.18 eV, or 12% of r²SCAN+rVV10's value. RPBE, without dispersion, has the same sign as r²SCAN+rVV10.", "zero_point_term_to_add_eV": {"r²SCAN+rVV10": 0.1}}, {"quantity": "reaction energy to the lowest product found", "definition": "The same equation's energy, to the lowest product of a separate search over sites and conformers, which a learned potential proposed and DFT relaxed. No path to that product was calculated. This case's series take this value. Its route or site: over two bonded atoms. In it Y103 is bonded to O112, O93, O89, O80, F124, F127 and O116; O116 is bonded to H130, Y107, Y108 and Y103; F127 is bonded to Y108, Y103 and Y109; H130 is bonded to O116.", "eV": {"r²SCAN+rVV10": -1.73, "HSE06-D3(BJ)": -1.57, "rev-vdW-DF2": -1.49, "RPBE": -1.01}, "agreement": "The slab's 3 methods with dispersion agree on the sign, and span 0.24 eV, or 14% of r²SCAN+rVV10's value. RPBE, without dispersion, has the same sign as r²SCAN+rVV10."}, {"quantity": "reaction energy before anything leaves", "definition": "The energy of the path's end less that of the reactants apart.", "eV": {"r²SCAN+rVV10": -2.16, "HSE06-D3(BJ)": -2.0, "rev-vdW-DF2": -1.9, "RPBE": -1.21}, "agreement": "The slab's 3 methods with dispersion agree on the sign, and span 0.26 eV, or 12% of r²SCAN+rVV10's value. RPBE, without dispersion, has the same sign as r²SCAN+rVV10.", "zero_point_term_to_add_eV": {"r²SCAN+rVV10": 0.21}}, {"quantity": "desorption energy of what leaves", "definition": "The energy of the products apart less that of the path's end. It includes the surface's relaxation afterwards, and no barrier to it was searched for. In r²SCAN+rVV10 its surface after the step lies 0.26 eV above the lowest product found, so a better way to the gas may need up to that much less.", "eV": {"r²SCAN+rVV10": 0.69, "HSE06-D3(BJ)": 0.63, "rev-vdW-DF2": 0.61, "RPBE": 0.28}, "agreement": "The slab's 3 methods with dispersion agree on the sign, and span 0.08 eV, or 12% of r²SCAN+rVV10's value. RPBE, without dispersion, has the same sign as r²SCAN+rVV10.", "zero_point_term_to_add_eV": {"r²SCAN+rVV10": -0.11}}], "notes": ["DFT's first path had no barrier, and ended on the surface, before anything left, at -2.16 eV from the reactants apart in r²SCAN+rVV10. It then tried the proposed paths whose products the potential put lower. That gave a path whose saddles and end reach -2.53 eV, and whose reaction energy, with any further reactions, is -1.73 eV. It was less sound or not clearly better, so this record gives the first. The first's reaction energy is -1.47 eV."], "states": {"about": "All of these are r²SCAN+rVV10's, unless a key names another method. An atom's number is its place in the cell, and a bonded neighbour is any atom within about 1.3 times the sum of the covalent radii, which at a saddle can be a mere contact. Energies count from the surface before the step, with any arriving gas far away. Stiff vibrations are the harmonic ones above 1300 cm⁻¹, of the atoms around the reacting bonds alone. A slab's gap and edges are those of the whole thin slab at its k-points, surface states and underside included, so they aren't the material's own. Where a molecule has no bound empty level, its LUMO is a state of its box. The dipole is the whole cell's, and is positive where its positive end is on top. Bader's charges are from VASP's smooth valence density, in basins that critic2 found, and in tests lay up to 0.23 e from those of our DFT code (about 6% of Si's, and 10% of H's). ", "in_order": [{"state": "the surface before the step", "is": "a minimum", "lengths_Å": {"Y103–O112": 2.21}, "bonded_neighbours_Å": {"Y103": "O112 2.21, O80 2.27, O116 2.30, O89 2.32, O93 2.34, F124 2.40", "O112": "Y100 2.16, Y103 2.21, Y96 2.24"}, "bader_charges_e": {"Y103": 2.24, "O112": -1.45}, "gap_eV": {"r²SCAN+rVV10": 4.25, "HSE06-D3(BJ)": 5.15}, "band_edges_from_the_vacuum_eV": {"r²SCAN+rVV10": {"highest_filled": -6.08, "lowest_empty": -1.84}, "HSE06-D3(BJ)": {"highest_filled": -6.79, "lowest_empty": -1.63}}, "dipole_e_Å": 0.04}, {"state": "the first arriving gas", "is": "a molecule of HF", "lengths_Å": {"F127–H128": 0.92}, "stiff_vibrations_per_cm": [4055], "bonded_neighbours_Å": {"F127": "H128 0.92", "H128": "F127 0.92"}, "bader_charges_e": {"F127": -0.77, "H128": 0.77}, "homo_lumo_gap_eV": {"r²SCAN+rVV10": 9.72, "HSE06-D3(BJ)": 10.73}}, {"state": "the second arriving gas", "is": "a molecule of H₂O", "lengths_Å": {"O129–H130": 0.96}, "stiff_vibrations_per_cm": [1629, 3778, 3882], "bonded_neighbours_Å": {"O129": "H130 0.96, H131 0.96", "H130": "O129 0.96"}, "bader_charges_e": {"O129": -1.25, "H130": 0.62}, "homo_lumo_gap_eV": {"r²SCAN+rVV10": 7.19, "HSE06-D3(BJ)": 7.95}}, {"state": "the adsorbed complex", "is": "a minimum off the path, the lowest that was found with the gas whole, which may lie at another site", "energy_eV": -2.06, "lengths_Å": {"O129–H128": 2.83, "F127–H128": 1.08, "O129–H130": 0.98, "F127–Y109": 2.28, "O129–Y98": 2.43}, "stiff_vibrations_per_cm": [1635, 1758, 3439, 3804], "bonded_neighbours_Å": {"Y98": "O95 2.23, O114 2.24, O93 2.26, O74 2.27, O90 2.29, O129 2.43", "Y109": "O89 2.16, O120 2.21, O90 2.26, O86 2.27, F127 2.28, F123 2.41", "F127": "H128 1.08, Y109 2.28", "H128": "F127 1.08, F124 1.19", "O129": "H131 0.96, H130 0.98, Y98 2.43", "H130": "O129 0.98"}, "bader_charges_e": {"Y98": 2.21, "Y109": 2.23, "F127": -0.81, "H128": 0.75, "O129": -1.35, "H130": 0.7, "sum over the atoms from the gas": -0.05}, "gap_eV": {"r²SCAN+rVV10": 4.29, "HSE06-D3(BJ)": 5.2}, "dipole_e_Å": 0.03, "other_bonds_since_the_reactants": "Y98–O129, Y109–F127 and F124–H128 formed, and Y98–F124 and Y109–F124 parted"}, {"state": "the path's start", "is": "no minimum, but the point from which DFT's free relaxation began, as the potential's search placed it", "energy_eV": -0.78, "lengths_Å": {"Y103–F127": 4.28, "O129–H128": 1.65, "O112–H130": 2.43, "F127–H128": 0.95, "O129–H130": 0.97, "Y103–O112": 2.25}}, {"state": "the path's end", "is": "a minimum", "energy_eV": -2.16, "lengths_Å": {"Y103–F127": 2.1, "O129–H128": 0.99, "O112–H130": 1.0, "F127–H128": 1.7, "O129–H130": 1.69, "Y103–O112": 2.41}, "stiff_vibrations_per_cm": [1634, 3071, 3380, 3558], "bonded_neighbours_Å": {"Y103": "F127 2.10, F124 2.49, O89 2.26, O116 2.36, O93 2.37, O112 2.41, O80 2.46", "O112": "H130 1.00, Y100 2.28, Y96 2.34, Y103 2.41", "F127": "Y103 2.10", "H128": "O129 0.99", "O129": "H131 0.97, H128 0.99", "H130": "O112 1.00"}, "bader_charges_e": {"Y103": 2.28, "O112": -1.47, "F127": -0.81, "H128": 0.69, "O129": -1.34, "H130": 0.68}, "gap_eV": {"r²SCAN+rVV10": 4.18, "HSE06-D3(BJ)": 5.09}, "dipole_e_Å": -0.48}, {"state": "the surface after the step", "is": "a minimum", "lengths_Å": {"Y103–F127": 2.12, "O112–H130": 0.99, "Y103–O112": 2.52}, "stiff_vibrations_per_cm": [3251], "bonded_neighbours_Å": {"Y103": "F127 2.12, F124 2.46, O89 2.26, O116 2.34, O93 2.36, O80 2.41, O112 2.52", "O112": "H130 0.99, Y100 2.24, Y96 2.33, Y103 2.52", "F127": "Y103 2.12", "H130": "O112 0.99"}, "bader_charges_e": {"Y103": 2.27, "O112": -1.47, "F127": -0.81, "H130": 0.69}, "gap_eV": {"r²SCAN+rVV10": 4.25, "HSE06-D3(BJ)": 5.15}, "band_edges_from_the_vacuum_eV": {"r²SCAN+rVV10": {"highest_filled": -6.36, "lowest_empty": -2.11}, "HSE06-D3(BJ)": {"highest_filled": -7.07, "lowest_empty": -1.92}}, "dipole_e_Å": -0.28}, {"state": "the leaving gas", "is": "a molecule of H₂O", "lengths_Å": {"O129–H128": 0.96}, "stiff_vibrations_per_cm": [1635, 3781, 3885], "bonded_neighbours_Å": {"H128": "O129 0.96", "O129": "H128 0.96, H131 0.96"}, "bader_charges_e": {"H128": 0.62, "O129": -1.23}, "homo_lumo_gap_eV": {"r²SCAN+rVV10": 7.2, "HSE06-D3(BJ)": 7.96}}]}, "structures": {"about": "Positions in Å of the reacting groups and the atoms that hold them, with the vacuum along +z. The minima and saddles are r²SCAN+rVV10's. The slab is periodic in its plane, so two bonded atoms may be printed a cell apart.", "the path's start": "O80 -0.29 13.02 11.21; O89 2.06 13.79 12.59; O93 0.19 10.64 12.84; Y96 -1.96 10.01 13.15; Y100 -3.85 12.90 13.22; Y103 0.11 12.89 13.43; O112 -1.94 12.14 13.98; O116 -0.13 15.14 13.89; F124 2.04 11.88 14.51; F127 1.02 13.46 17.58; H128 0.25 12.93 17.46; O129 -1.11 12.04 17.21; H130 -1.60 12.21 16.38; H131 -1.73 12.23 17.93", "the path's end": "O80 -0.30 13.02 11.20; O89 2.07 13.77 12.64; O93 0.15 10.66 12.89; Y96 -1.97 9.95 13.12; Y100 -3.98 12.92 13.13; Y103 0.21 12.91 13.61; O112 -2.03 12.12 14.00; O116 -0.13 15.24 13.78; F124 2.22 11.72 14.47; F127 0.07 13.06 15.70; H128 -1.46 13.50 16.28; O129 -2.45 13.41 16.29; H130 -2.13 12.44 14.95; H131 -2.80 14.14 15.75"}, "run_times": ["search for the step's paths with the learned potential PET-MAD and D3(BJ) (131 atoms): 2,611 s on 16 vCPUs (Intel Xeon).", "starts for a second search with the learned potential PET-MAD and D3(BJ) (131 atoms): 501 s on 8 vCPUs (AMD EPYC).", "searches for saddles and their ends with a learned potential, and not DFT (131 atoms): 170 s on one shared H100.", "single points on a second search's paths with the learned potential PET-MAD and D3(BJ) (131 atoms): 204 s on 4 vCPUs (AMD EPYC).", "r²SCAN+rVV10 relaxation in VASP, with the learned potential PET-MAD choosing the steps, 13 runs (126 to 131 atoms): 699 to 4,822 s each on 32 vCPUs (AMD EPYC, Intel Xeon).", "r²SCAN+rVV10 single point in VASP, after a rough start in RPBE, 18 runs (126 to 131 atoms): 433 to 1,906 s each on 32 vCPUs (AMD EPYC, Intel Xeon).", "r²SCAN+rVV10 relaxation of a molecule in VASP, with the learned potential PET-MAD choosing the steps, 4 runs (2 to 3 atoms): 76 to 112 s each on 8 vCPUs (AMD EPYC, Intel Xeon).", "r²SCAN+rVV10 single point of a molecule in VASP, after a rough start in RPBE, 4 runs (2 to 3 atoms): 91 to 116 s each on 8 vCPUs (AMD EPYC, Intel Xeon).", "r²SCAN+rVV10 search for saddles and their ends in VASP, with the learned potential PET-MAD choosing the steps, 2 runs (131 atoms): 4,735 to 9,351 s each on 32 vCPUs (AMD EPYC, Intel Xeon).", "search for the lowest product with the learned potential PET-MAD and D3(BJ), 2 runs (128 to 131 atoms): 347 to 574 s each on 16 vCPUs (AMD EPYC).", "first guesses at the step's saddles with the learned potential PET-MAD and D3(BJ) (128 atoms): 201 s on 16 vCPUs (Intel Xeon).", "relaxations with a learned potential, and not DFT (128 atoms): 38 s on one shared H100.", "checks of the proposed structures with the learned potential PET-MAD and D3(BJ) (128 atoms): 35 s on 8 vCPUs (Intel Xeon).", "rev-vdW-DF2 single point in VASP, after a rough start in RPBE, 9 runs (126 to 131 atoms): 371 to 784 s each on 16 vCPUs (AMD EPYC, Intel Xeon).", "RPBE single point in VASP, after a rough start in RPBE, 9 runs (126 to 131 atoms): 443 to 866 s each on 16 vCPUs (AMD EPYC, Intel Xeon).", "HSE06-D3(BJ) single point in VASP, after a rough start in RPBE, 9 runs (126 to 131 atoms): 1,478 to 2,590 s each on 32 vCPUs (AMD EPYC, Intel Xeon).", "rev-vdW-DF2 single point of a molecule in VASP, after a rough start in RPBE, 4 runs (2 to 3 atoms): 33 to 38 s each on 8 vCPUs (AMD EPYC, Intel Xeon).", "RPBE single point of a molecule in VASP, after a rough start in RPBE, 4 runs (2 to 3 atoms): 14 to 20 s each on 8 vCPUs (AMD EPYC, Intel Xeon).", "HSE06-D3(BJ) single point of a molecule in VASP, after a rough start in RPBE, 4 runs (2 to 3 atoms): 22 to 30 s each on 8 vCPUs (AMD EPYC, Intel Xeon).", "r²SCAN+rVV10 force constants by finite differences in VASP, 9 runs (126 to 131 atoms): 12,362 to 28,977 s each on 32 vCPUs (AMD EPYC, Intel Xeon).", "r²SCAN+rVV10 force constants by finite differences in VASP, 4 runs (2 to 3 atoms): 263 to 453 s each on 8 vCPUs (AMD EPYC, Intel Xeon)."]}